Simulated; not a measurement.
{"material": "amorphous SiO₂/largely crystalline HfO₂ with an oxide layer of Ta, at 10.9×10¹⁴ cations/cm²", "family": "thinner and thicker dipole layers between amorphous silica and largely crystalline hafnia", "design": {"dopant": "Ta", "codopant": null, "share": 50, "cations": 12}, "added_cations_1e14_per_cm2": {"Ta": 10.88}, "method": "Learned potentials made this structure. NEP89 quenched the two films, and PET-MAD relaxed them, and then, with every mass set to 25 u, melted the middle of the stack at 5000 K, held it at 3200 K for 4.5 ps, cooled it to 1400 K in 9 ps and then to 100 K, and relaxed it. r²SCAN at 500 eV (PAW, Γ point, dipole correction) then relaxed it for up to 12 steps, towards 0.12 eV/Å. Atoms tagged 0 stayed where the potentials put them, and those tagged 2 moved as one body. The undoped stacks' and crystalline oxides' values were calculated beforehand in the DFT code, with the same PAW files. A threshold shift is the vacuum step of a blank, which is the same stack with a layer of HfO₂, less this stack's. The blank's layer has as many cations as this one. What HSE06 adds to the blank is taken from a blank with eight. No cell was tested for whether bonds still join the silica to the hafnia.", "check_against_measurements": "At this dose the method failed its check. With La, Al and Y, mean shifts from the blank were 0.37 V off, where predicting no shift gives 0.29, though the three came out in the measured order. From the stack with no layer, which wasn't the check's zero, they were 0.20 V off. The measured values were interpolated or scaled from other doses, and the other elements and quantities are unchecked at this one. Measured with Ta alone, in other stacks: about +0.1 V from a cap of unknown dose (Sato et al., VLSI Symposium 2008).", "limits": "There is no silicon channel, gate metal or fixed charge, and the layer was put at the interface by hand. The potentials have no explicit long-range electrostatics. PET-MAD's energies favour large dipoles more than r²SCAN's do, so it probably exaggerates differences between layers. The slab's free faces can set its gap. The melt's height is fixed by an assumed volume for each oxide, which the added thickness mostly repeats.", "note": "This is one small glass. Its step scatters from glass to glass by 0.6 to 1.2 V, depending on the layer, so only the mean of many is a prediction. A state's shares are as the DFT code divides it among the atoms, and another division would give other shares.", "zero_of_the_shifts": "The blank only adds HfO₂ to HfO₂, which should shift nothing, yet its vacuum step lies 0.41 ± 0.05 V from that of the stack with no layer, for an unknown cause. So the zero of these shifts is unsure by about that much, and those from the blank were mostly more negative than the measured ones. This layer's mean shift is negative from the blank and positive from the stack with no layer, so the calculation doesn't show which way it moves a threshold.", "threshold_shift_of_all_cells_V": {"mean": -0.365, "standard_error": 0.061, "cells": 128, "mean_from_the_stack_with_no_layer": 0.045}, "r2SCAN": {"vacuum_step_hafnia_less_silica_eV": -1.649, "slab_gap_eV": 3.877, "highest_filled_state_shares": {"O": 0.95, "Si": 0.02, "Hf": 0.01, "Ta": 0.03}, "lowest_empty_state_shares": {"O": 0.34, "Si": 0.01, "Hf": 0.09, "Ta": 0.56}, "threshold_shift_V": 0.181, "largest_force_left_eV_per_angstrom": 0.071, "dopants": {"Ta": {"effective_coordination_number": 5.31, "oxygen_bond_angstrom": 1.951, "share_of_its_oxygens_on_Si": 0.35, "share_of_its_oxygens_on_Hf": 0.35}}, "Si_O_Si_bridges": 40, "oxygens_on_one_Si": 16, "O_O_bonds": 0}, "structure_from_the_learned_potentials": {"cell_angstrom": [10.5, 10.5, 31.0], "elements": "O O Si O O O O O O O Si O O O Si Si O O Si Si O O Si Si O O Si O Si Si O Si Si Si Si Si O Si Si O Si O Si O O O O O Si O O O O O O Si O O O O O O O Si O O Si O O O O O O Hf Hf Hf O O O Hf O O O O O Hf O O O Hf Hf Hf O O O Hf O O O O O Hf O O O O O O O Hf O O O O Hf O Hf O O Hf Hf O O O Hf O O O O O Hf O Hf Hf Hf Hf O Hf O O O Hf O Hf O O O Ta Ta O O O O O O O O O Ta Ta O O Ta Ta O O O O Ta O O Ta Ta O O O O O Ta O Ta O Ta O O O", "tags": "101000101101001011110110100000111000111111111010111100001000001000010111221122212111221111121222212112122121221211111212211122222221111211122221111111111111111111111111111111111111111111", "positions_angstrom": [[7.721, 10.13, 11.761], [10.096, 2.97, 5.94], [9.631, 7.216, 17.412], [10.276, 7.886, 8.063], [8.275, 9.634, 7.419], [0.673, 5.413, 7.181], [7.933, 3.926, 10.305], [6.567, 9.819, 5.274], [0.94, 6.326, 9.61], [2.126, 8.914, 11.713], [7.968, 6.648, 6.288], [1.923, 4.372, 13.921], [10.433, 0.871, 7.484], [6.603, 4.826, 8.28], [2.476, 5.738, 13.237], [10.237, 1.318, 5.929], [4.621, 1.303, 13.053], [10.33, 10.199, 11.557], [9.002, 0.634, 11.586], [1.295, 5.052, 10.513], [8.426, 7.992, 5.433], [3.66, 2.564, 10.997], [5.496, 6.013, 12.275], [3.906, 7.888, 7.838], [1.548, 5.787, 11.924], [9.047, 0.356, 5.305], [1.273, 0.52, 8.315], [5.052, 3.951, 6.459], [8.095, 9.594, 5.806], [8.754, 8.41, 8.371], [5.697, 5.191, 10.873], [2.845, 9.355, 10.285], [3.088, 2.817, 9.505], [2.573, 0.771, 5.775], [4.541, 2.48, 6.91], [5.128, 10.182, 5.94], [3.908, 0.01, 10.734], [1.2, 10.089, 12.414], [8.382, 8.27, 14.861], [8.541, 8.81, 9.885], [7.002, 5.173, 9.889], [5.952, 7.601, 11.978], [3.6, 1.188, 11.803], [2.514, 4.328, 9.675], [9.418, 7.413, 15.817], [2.347, 10.496, 7.211], [9.1, 1.461, 13.029], [4.578, 6.407, 7.69], [9.354, 3.286, 9.92], [0.096, 3.967, 10.716], [3.953, 5.853, 12.626], [9.166, 1.71, 10.364], [7.896, 7.128, 7.857], [5.435, 1.147, 6.622], [3.135, 2.264, 6.114], [9.962, 4.317, 6.902], [4.805, 6.194, 16.038], [4.354, 2.448, 8.516], [2.32, 7.533, 7.6], [6.473, 6.124, 5.931], [8.878, 5.3, 6.178], [1.109, 0.936, 5.094], [3.818, 8.391, 9.401], [0.96, 6.769, 8.075], [9.624, 3.639, 8.348], [4.681, 8.892, 6.825], [5.628, 5.337, 7.082], [1.816, 1.901, 9.023], [3.78, 10.468, 5.016], [0.724, 10.077, 13.966], [2.088, 0.955, 12.325], [1.524, 9.88, 9.446], [5.714, 5.599, 23.974], [6.969, 2.097, 25.555], [8.455, 3.813, 20.669], [5.965, 2.09, 21.947], [8.437, 5.601, 24.16], [5.715, 2.098, 23.973], [5.677, 0.348, 25.93], [3.592, 7.406, 20.068], [5.675, 7.354, 25.93], [4.5, 8.42, 16.668], [8.695, 0.509, 18.638], [7.131, 3.87, 22.27], [0.422, 3.85, 25.922], [9.554, 7.35, 24.448], [2.153, 2.084, 20.336], [1.461, 4.927, 20.053], [3.43, 10.435, 18.296], [3.355, 0.388, 20.521], [8.49, 0.316, 20.704], [6.971, 9.096, 25.555], [3.316, 4.02, 18.718], [3.19, 2.1, 24.169], [5.718, 9.094, 23.972], [9.552, 3.849, 24.447], [0.423, 0.349, 25.922], [7.1, 7.1, 21.713], [8.439, 9.098, 24.161], [4.532, 3.743, 22.304], [4.576, 9.17, 20.376], [4.301, 7.352, 24.46], [9.885, 7.345, 22.299], [8.119, 7.348, 25.978], [2.864, 3.85, 25.982], [1.861, 7.205, 21.494], [5.676, 3.852, 25.93], [9.85, 9.139, 20.488], [8.116, 3.85, 25.974], [1.714, 9.098, 25.555], [9.843, 3.789, 22.28], [0.422, 7.349, 25.922], [8.256, 7.213, 18.332], [7.043, 0.313, 22.203], [5.813, 5.496, 21.82], [4.521, 0.443, 22.235], [0.708, 2.057, 21.847], [0.465, 5.594, 23.966], [5.62, 3.452, 16.873], [1.715, 5.597, 25.554], [6.971, 5.6, 25.555], [4.638, 7.384, 22.271], [1.854, 0.22, 21.941], [6.588, 4.664, 19.998], [9.552, 0.35, 24.449], [3.187, 9.102, 24.169], [2.863, 0.35, 25.984], [3.188, 5.601, 24.168], [0.462, 2.097, 23.967], [8.118, 0.348, 25.977], [4.303, 0.35, 24.461], [9.804, 0.492, 22.299], [8.581, 7.528, 20.41], [0.812, 8.943, 21.814], [5.957, 9.016, 21.857], [4.304, 3.852, 24.458], [1.888, 3.837, 22.152], [6.175, 3.088, 18.681], [7.315, 2.054, 20.428], [0.464, 9.095, 23.967], [8.435, 2.099, 24.161], [1.716, 2.099, 25.554], [2.862, 7.35, 25.983], [0.542, 5.573, 21.817], [5.27, 6.999, 18.828], [9.209, 1.698, 16.21], [9.932, 2.213, 20.213], [5.997, 4.712, 15.354], [5.194, 10.26, 17.381], [10.498, 8.475, 17.998], [7.13, 5.612, 16.564], [8.306, 3.293, 18.457], [2.034, 9.187, 19.917], [0.989, 3.345, 17.247], [4.197, 3.838, 14.795], [2.435, 5.211, 16.348], [7.798, 6.5, 10.48], [0.807, 2.195, 14.794], [1.547, 9.566, 18.022], [4.993, 2.012, 14.752], [6.58, 9.131, 17.802], [6.924, 8.012, 15.445], [9.899, 0.863, 14.601], [7.708, 8.158, 11.544], [5.912, 1.146, 18.346], [5.563, 0.452, 15.674], [8.804, 9.837, 14.97], [4.656, 2.312, 20.276], [1.662, 4.938, 18.131], [2.052, 8.803, 16.373], [0.77, 0.713, 17.904], [6.213, 7.286, 17.207], [2.146, 3.315, 15.49], [6.304, 5.517, 13.598], [2.472, 6.93, 14.39], [4.045, 5.535, 20.695], [7.345, 9.165, 20.367], [6.593, 2.986, 14.571], [9.626, 1.913, 18.021], [8.521, 7.861, 13.233], [3.199, 3.757, 20.67], [9.42, 5.617, 20.472], [3.068, 7.147, 16.195], [0.03, 5.91, 17.74], [3.27, 1.819, 15.744], [2.607, 6.887, 18.227]]}, "structure_after_r2SCAN": {"cell_angstrom": [10.5, 10.5, 31.0], "elements": "O O Si O O O O O O O Si O O O Si Si O O Si Si O O Si Si O O Si O Si Si O Si Si Si Si Si O Si Si O Si O Si O O O O O Si O O O O O O Si O O O O O O O Si O O Si O O O O O O Hf Hf Hf O O O Hf O O O O O Hf O O O Hf Hf Hf O O O Hf O O O O O Hf O O O O O O O Hf O O O O Hf O Hf O O Hf Hf O O O Hf O O O O O Hf O Hf Hf Hf Hf O Hf O O O Hf O Hf O O O Ta Ta O O O O O O O O O Ta Ta O O Ta Ta O O O O Ta O O Ta Ta O O O O O Ta O Ta O Ta O O O", "tags": "101000101101001011110110100000111000111111111010111100001000001000010111221122212111221111121222212112122121221211111212211122222221111211122221111111111111111111111111111111111111111111", "positions_angstrom": [[7.732, 10.047, 11.772], [10.096, 2.97, 5.94], [9.772, 6.884, 17.247], [10.276, 7.886, 8.063], [8.275, 9.634, 7.419], [0.673, 5.413, 7.181], [7.935, 3.848, 10.292], [6.567, 9.819, 5.274], [0.921, 6.303, 9.61], [2.164, 8.802, 11.636], [7.968, 6.648, 6.288], [2.054, 4.082, 13.781], [10.433, 0.871, 7.484], [6.603, 4.826, 8.28], [2.524, 5.508, 13.171], [10.237, 1.318, 5.929], [4.637, 1.089, 12.96], [10.34, 10.076, 11.486], [9.025, 0.529, 11.543], [1.286, 5.003, 10.474], [8.426, 7.992, 5.433], [3.613, 2.53, 11.009], [5.532, 5.899, 12.218], [3.906, 7.888, 7.838], [1.556, 5.682, 11.909], [9.047, 0.356, 5.305], [1.273, 0.52, 8.315], [5.052, 3.951, 6.459], [8.095, 9.594, 5.806], [8.754, 8.41, 8.371], [5.702, 5.117, 10.804], [2.845, 9.313, 10.227], [3.087, 2.802, 9.501], [2.573, 0.771, 5.775], [4.541, 2.48, 6.91], [5.128, 10.182, 5.94], [3.895, -0.009, 10.624], [1.215, 9.944, 12.338], [8.51, 8.028, 14.769], [8.524, 8.782, 9.883], [7.028, 5.109, 9.865], [5.981, 7.494, 11.986], [3.577, 1.111, 11.742], [2.521, 4.316, 9.64], [9.562, 7.131, 15.662], [2.347, 10.496, 7.211], [9.173, 1.32, 13.0], [4.578, 6.407, 7.69], [9.361, 3.221, 9.904], [0.104, 3.905, 10.692], [4.0, 5.707, 12.587], [9.188, 1.638, 10.345], [7.896, 7.128, 7.857], [5.435, 1.147, 6.622], [3.135, 2.264, 6.114], [9.962, 4.317, 6.902], [4.933, 5.874, 15.914], [4.354, 2.448, 8.516], [2.32, 7.533, 7.6], [6.473, 6.124, 5.931], [8.878, 5.3, 6.178], [1.109, 0.936, 5.094], [3.845, 8.345, 9.397], [0.96, 6.769, 8.075], [9.624, 3.639, 8.348], [4.681, 8.892, 6.825], [5.628, 5.337, 7.082], [1.813, 1.89, 9.028], [3.78, 10.468, 5.016], [0.765, 9.832, 13.883], [2.076, 0.83, 12.266], [1.518, 9.851, 9.417], [5.848, 5.213, 23.79], [7.103, 1.711, 25.371], [8.575, 3.452, 20.501], [6.098, 1.714, 21.768], [8.571, 5.215, 23.976], [5.849, 1.712, 23.789], [5.811, -0.038, 25.746], [3.72, 7.058, 19.935], [5.809, 6.968, 25.746], [4.64, 8.097, 16.526], [8.82, 0.166, 18.464], [7.257, 3.499, 22.101], [0.556, 3.464, 25.738], [9.687, 6.963, 24.264], [2.282, 1.714, 20.172], [1.564, 4.535, 19.893], [3.564, 10.104, 18.153], [3.487, 0.028, 20.353], [8.609, -0.059, 20.522], [7.105, 8.71, 25.371], [3.461, 3.68, 18.562], [3.323, 1.714, 23.986], [5.851, 8.708, 23.788], [9.685, 3.463, 24.263], [0.557, -0.037, 25.738], [7.218, 6.725, 21.534], [8.573, 8.712, 23.978], [4.659, 3.364, 22.127], [4.715, 8.815, 20.204], [4.435, 6.966, 24.276], [10.004, 6.976, 22.117], [8.252, 6.962, 25.794], [2.997, 3.464, 25.798], [1.969, 6.836, 21.318], [5.809, 3.466, 25.746], [9.979, 8.767, 20.304], [8.25, 3.463, 25.79], [1.848, 8.712, 25.371], [9.97, 3.407, 22.104], [0.555, 6.963, 25.738], [8.395, 6.874, 18.161], [7.182, -0.061, 22.031], [5.934, 5.122, 21.634], [4.662, 0.065, 22.061], [0.844, 1.693, 21.671], [0.599, 5.207, 23.782], [5.771, 3.06, 16.657], [1.849, 5.211, 25.37], [7.104, 5.213, 25.371], [4.757, 7.024, 22.077], [1.99, -0.147, 21.778], [6.689, 4.301, 19.839], [9.686, -0.036, 24.265], [3.321, 8.716, 23.985], [2.996, -0.036, 25.8], [3.321, 5.215, 23.984], [0.596, 1.711, 23.784], [8.252, -0.038, 25.793], [4.437, -0.036, 24.277], [9.944, 0.114, 22.106], [8.713, 7.156, 20.248], [0.931, 8.589, 21.634], [6.093, 8.65, 21.678], [4.437, 3.466, 24.274], [2.017, 3.47, 21.988], [6.295, 2.751, 18.488], [7.452, 1.685, 20.268], [0.598, 8.709, 23.783], [8.569, 1.712, 23.977], [1.85, 1.713, 25.37], [2.995, 6.964, 25.799], [0.666, 5.201, 21.643], [5.389, 6.643, 18.686], [9.27, 1.515, 16.098], [10.08, 1.875, 20.027], [6.124, 4.413, 15.166], [5.332, 9.925, 17.219], [10.653, 8.115, 17.862], [7.243, 5.269, 16.432], [8.415, 2.965, 18.327], [2.165, 8.832, 19.757], [1.123, 3.01, 17.119], [4.332, 3.55, 14.644], [2.585, 4.865, 16.224], [7.833, 6.426, 10.458], [0.93, 1.897, 14.711], [1.679, 9.243, 17.862], [5.145, 1.724, 14.65], [6.706, 8.8, 17.676], [7.058, 7.696, 15.334], [9.963, 0.636, 14.533], [7.726, 8.07, 11.525], [6.034, 0.813, 18.198], [5.719, 0.128, 15.519], [8.881, 9.601, 14.94], [4.78, 1.94, 20.11], [1.772, 4.591, 17.988], [2.219, 8.506, 16.24], [0.866, 0.37, 17.685], [6.344, 6.951, 17.07], [2.289, 3.012, 15.349], [6.387, 5.318, 13.473], [2.486, 6.645, 14.358], [4.147, 5.177, 20.554], [7.482, 8.792, 20.202], [6.725, 2.719, 14.355], [9.754, 1.592, 17.901], [8.637, 7.693, 13.137], [3.338, 3.387, 20.5], [9.542, 5.248, 20.302], [3.201, 6.816, 16.106], [0.148, 5.555, 17.55], [3.433, 1.542, 15.663], [2.722, 6.537, 18.094]]}, "run_times": ["melt and quench of 2 cells with the learned potential PET-MAD, 64 runs (186 atoms): 2,757 to 5,511 s each on 4 vCPUs (AMD EPYC, Intel Xeon).", "r²SCAN relaxation, 128 runs (186 atoms): 140 to 1,916 s each on 16 vCPUs (AMD EPYC, Intel Xeon).", "HSE06 single point, 4 runs (186 atoms): 699 to 1,373 s each on 16 vCPUs (AMD EPYC, Intel Xeon)."]}